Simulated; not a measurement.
{"formula": "Sr3RuC4", "space_group": "C2/m", "property": "band gap", "method": {"name": "HSE06, without phonons or spin–orbit coupling", "program": "dft", "known_error": "In our tests HSE06 closed several narrow gaps, of up to 0.3 eV, and an optical one of 0.75 eV. A zero can also be false where the real crystal has a lower symmetry."}, "structure": {"cell": {"a": 16.495, "b": 3.812, "c": 4.839, "beta": 101.44}, "sites": [["Sr", "2a", 0, 0, 0], ["Sr", "4i", 0.1687, 0, 0.7094], ["Ru", "2d", 0, 0.5, 0.5], ["C", "4i", 0.3378, 0, 0.8016], ["C", "4i", 0.3997, 0, 0.6757]], "relaxed_in": "r²SCAN", "starting_structure": "a calculated one from the Alexandria database"}, "values": {"band_gap_eV": 0.0}, "ground_state": {"method": "r²SCAN", "program": "dft", "energy_above_hull_meV_per_atom": 47, "band_gap_eV": 0.0, "magnetic_order": "none"}, "notes_on_the_results": {"notes": ["The valence and conduction bands overlap, by at least 0.11 eV."]}, "run_times": {"this_property": ["HSE06 single point with band energies (8 atoms, 120 k-points, bands at 4 k-points): 10 s on 16 vCPUs (AMD EPYC)."]}}